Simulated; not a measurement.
{"formula": "ScRu2Si2", "space_group": "I4/mmm", "property": "Bader charges", "method": {"name": "r²SCAN, with Bader's analysis of the density", "program": "our DFT code", "known_error": "In our tests on over 100 crystals, our DFT code's and VASP's mean charges of an element differed by 0.01 e in the median, and by about 0.3 e at most, in perchlorates, where our DFT code's match a calculation with all the electrons."}, "notes": ["A Bader charge is not an oxidation state: in a salt it's usually smaller, and in an alloy it also counts how the atoms share the space.", "Our own script averages the atoms' charges, and gives any maximum of the density on a bond between two like atoms of a non-metal or metalloid to those atoms.", "Electrons between the atoms, as in an electride, count as an atom's unless the density has a maximum there."], "structure": {"cell": {"a": 4.117, "c": 9.246}, "sites": [["Sc", "2a", 0, 0, 0], ["Ru", "4d", 0, 0.5, 0.25], ["Si", "4e", 0, 0, 0.3704]], "relaxed_in": "r²SCAN", "starting_structure": "a calculated one, made by putting other elements into a structure from the Materials Project or the Crystallography Open Database and relaxing it with the learned potential PET-OMat"}, "values": {"mean_charges_e": {"Sc": 1.7, "Ru": -1.26, "Si": 0.41}, "mean_basin_volumes_Å3": {"Sc": 11.5, "Ru": 20.0, "Si": 13.4}}, "ground_state": {"method": "r²SCAN", "program": "our DFT code", "energy_above_hull_meV_per_atom": 26, "magnetic_order": "none"}, "notes_on_the_results": {"notes": ["The remaining notes are on the crystal's structure and ground state.", "Another structure of this formula, one built by analogy in space group Pbcm, lies 12 meV per atom below the crystal."]}, "run_times": {"this_property": ["Our DFT code, r²SCAN single point with Bader charges (5 atoms, 1,152 k-points): 21 s on 4 vCPUs (AMD EPYC)."]}}